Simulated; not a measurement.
{"formula": "BaSr2In3", "space_group": "P4/mmm", "property": "optical response and colour of a metal", "method": {"name": "r²SCAN", "program": "dft", "known_error": "In our tests on 21 metals, its reflectance near 633 nm missed the measured one by 4 percentage points in the median, but by 19 to 28 in copper, TiN and AuAl₂, and in an earlier test by 38 in VN."}, "notes": ["The spectrum is that of independent particles, without local fields or spin–orbit coupling. The free electrons' damping isn't calculated, but taken as 0.1 eV. The transitions between bands are smeared by 0.1 eV, and their lifetimes, which would smooth peaks and dips, are left out.", "A reflectance is a flat surface's at normal incidence, and the colour is that of its mirror reflection in daylight. They and ε are means over polarisations. The film is free-standing and has that mean ε, and the sunlight is AM1.5G. The sphere is far smaller than the wavelength, and a value for a range is a mean over photon energy. The dip is the lowest clear local minimum from 390 to 750 nm, and its place is only rough.", "The lowest plasmon is taken as the first energy at which ε₁ rises through zero with an ε₂ under 2, or under 5 if that zero is sharp. The strongest peak of energy loss can lie far higher. Over 8 eV ε₁ often grazes zero, so the plasmon can be many eV wide, and another zero could have counted. Its energy hasn't been tested against measurement."], "values": {"unscreened_plasma_energy_of_free_electrons_eV": 4.8, "least_unscreened_plasma_energy_over_polarisations_eV": 4.34, "polarisation_of_plasmon_and_onset": "across c", "lowest_plasmon_eV": 9.67, "interband_onset_eV": null, "reflectance_percent": {"450 nm": 62, "550 nm": 60, "633 nm": 59, "650 nm": 60}, "permittivity_at_633_nm": {"ε1": -6.5, "ε2": 13}, "dip_in_reflectance": {"wavelength_nm": 610, "reflectance_percent": 58}, "interband_ε2": {"0.5 eV": 32, "0.75 eV": 20, "1 eV": 18, "1.25 eV": 18, "1.5 eV": 18, "2 eV": 12, "3 eV": 4.7, "5 eV": 4.3}, "plasmonic_quality_−ε1/ε2_at_633_nm": 0.51, "colour_CIELAB": {"L*": 82, "a*": -2, "b*": -1, "C*": 2}, "sunlight_absorbed_by_an_opaque_piece_percent": 35, "daylight_through_a_10_nm_film_percent": 33, "width_of_hyperbolic_range_eV": 0.0, "absorption_of_a_small_sphere_in_water_um2_per_um3": {"400 to 700 nm": 30, "700 to 1350 nm": 7.1}, "mean_interband_ε2_from_800_to_2500_nm": 20}, "structure": {"cell": {"a": 4.121, "c": 12.401}, "sites": [["Ba", "1a", 0, 0, 0], ["Sr", "2g", 0, 0, 0.3393], ["In", "1d", 0.5, 0.5, 0.5], ["In", "2h", 0.5, 0.5, 0.1824]], "relaxed_in": "r²SCAN", "starting_structure": "a calculated one from the Alexandria database"}, "ground_state": {"method": "r²SCAN", "program": "dft", "energy_above_hull_meV_per_atom": 37, "magnetic_order": "none"}, "notes_on_the_results": {"notes": ["The free electrons' plasma energy is 4.80 eV (5.0 across c and 4.3 along c). The plasmon is given for light polarised across c, where the crystal conducts best. With the transitions between bands, the lowest plasmon lies at 9.67 eV, where that polarisation's ε₁ rises through zero and ε₂, with the free electrons' part, is 0.39.", "Up to 8 eV, the mean ε₂ of the transitions between bands has a local peak of 2.2 at 7.2 eV. For light polarised across c, the ε₂ of the transitions between bands is already over 1 at 0.3 eV, the lowest energy that is looked at, so no onset is given. A clear window, in which it stays under 1 just above the plasmon, is looked for only where the plasmon lies under 5 eV.", "At 633 nm, depending on the polarisation, it reflects 60% across c and 56% along c, a contrast of 4 points.", "Between 0.5 and 5 eV, a small sphere of it in water absorbs with its most prominent peak at 4.52 eV, where its cross-section for each volume is 102 μm² per μm³ and ε is −2.2 + 3.5i for the polarisation that absorbs most. The sphere's plasmon needs ε₁ near −3.5 and a small ε₂."]}, "run_times": {"this_property": ["r²SCAN single point with independent-particle optics (6 atoms, 288 k-points, 110 bands, k·p interpolation between the k-points): 63 s on 4 vCPUs (AMD EPYC)."]}}